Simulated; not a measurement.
{"formula": "Sr3NiOs2O9", "space_group": "P-3m1", "property": "effective masses", "method": {"name": "r²SCAN+U without spin–orbit coupling or phonons, as the bare bands' conductivity masses, averaged over each edge's carriers at 300 K", "program": "The DFT code and BoltzTraP2 26.3.1"}, "notes": ["A carrier's mass is the harmonic mean over directions.", "The distance to the next band is the least at one k-point, among the states within 0.1 eV of the edge.", "Spin–orbit coupling on its heavy atoms can change the masses markedly.", "The moments are held in their order, which a real crystal may have lost at 300 K. Another order, even of nearly the same energy, can halve or double a heavy mass.", "Values are capped at 50 mₑ. A heavier mass is only rough, and the interpolation's noise can make it far too light.", "These masses can depend strongly on the U, and with the same U two codes differed by a quarter in one of our tests. Real carriers in such a crystal may hop as small polarons, which are left out.", "The remaining notes are on the crystal's structure and ground state.", "With spin–orbit coupling a gap in r²SCAN+U is usually too narrow, so it needn't be nearer the real one than the gap without.", "The magnetic orders were compared without spin–orbit coupling, which is strong on Os, and can change which is lowest.", "r²SCAN+U can choose the wrong magnetic order, or give one to a crystal that really has none."], "caution": "Some of these results are doubtful; see the notes after them.", "values": {"electron_mass_mₑ": 10, "electron_masses_by_direction_mₑ": {"in the ab plane": 7.0, "along c": "over 50"}, "electron_density_of_states_mass_mₑ": 14, "effective_density_of_conduction_states_at_300_K_per_cm3": 1.2e+21, "distance_to_the_next_conduction_band_of_its_spin_eV": 0.0, "hole_mass_mₑ": 2.7, "hole_masses_by_direction_mₑ": {"in the ab plane": 1.8, "along c": "over 50"}, "hole_density_of_states_mass_mₑ": 11, "effective_density_of_valence_states_at_300_K_per_cm3": 9.5e+20, "distance_to_the_next_valence_band_of_its_spin_eV": 0.0}, "structure": {"cell": {"a": 5.576, "c": 6.844}, "sites": [["Sr", "1a", 0, 0, 0], ["Sr", "2d", "1/3", "2/3", 0.348], ["Ni", "1b", 0, 0, 0.5], ["Os", "2d", "1/3", "2/3", 0.8331], ["O", "3e", 0.5, 0, 0], ["O", "6i", 0.1708, 0.8292, 0.6729]], "relaxed_in": "r²SCAN+U (U = 2.4 eV on Ni)", "starting_structure": "a calculated one from the Alexandria database"}, "ground_state": {"method": "r²SCAN+U", "program": "dft", "energy_above_hull_meV_per_atom": 0, "magnetic_order": "antiferromagnetic"}, "notes_on_the_results": {"notes": ["Electrons: 6.99 mₑ in the ab plane and 65 along c, with a harmonic mean of 9.96. Their density-of-states mass, with all bands and valleys, is 13.5 mₑ. At the edge's own wavevector, the next band of its spin lies 0.05 eV higher. Among the states within 0.1 eV of the edge, that vertical distance falls to zero.", "Holes: 1.82 mₑ in the ab plane and 57 along c, with a harmonic mean of 2.69. Their density-of-states mass, with all bands and valleys, is 11.3 mₑ. At the edge's own wavevector, the next band of its spin lies 0.03 eV lower. Among the states within 0.1 eV of the edge, that vertical distance falls to zero.", "The gap of these bands, 1.15 eV, is well under HSE06's, 2.40, but HSE06 can overstate the gaps of such compounds, so either may be the nearer.", "The magnetic cell is twice as large as the crystal's primitive cell. That folds the bands, so the next band can be the same one, brought from another wavevector.", "The remaining notes are on the crystal's structure and ground state.", "The ground state's band edges weren't searched for again with spin–orbit coupling, so its gap with that may be too wide.", "The crystal has moments on Os, which has no U, and in our tests on such compounds the gap in r²SCAN+U was typically a third of HSE06's."], "on_the_method": {"known_error": "We have no test on magnets or on bands as narrow as its electrons', whose masses depend strongly on the functional and the U, and whose real carriers often hop as small polarons."}}, "run_times": {"this_property": ["r²SCAN+U single point with band energies, 6 runs (30 atoms, 144 k-points, spin-polarised): from 60 s (bands at 19 k-points) to 3.2 min (bands at 257 k-points) on 16 vCPUs, summing to 11 min.", "BoltzTraP2, band interpolation and Boltzmann transport (30 atoms, 20 bands, 636 irreducible k-points): 17 s on 4 vCPUs (AMD EPYC).", "Together these used 3.0 vCPU-hours."]}}